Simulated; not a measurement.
{"formula": "MgB4", "space_group": "Pnma", "property": "point defect", "of": {"defect": "C on B's site", "site": ["B", "4c", 0.2214, 0.25, 0.8477]}, "method": {"name": "DD-RSH-CAM supercell at one k-point, with the atoms held where r²SCAN left them after a search in PBEsol, and corrected for its size", "program": "VASP 6.6.1, with our DFT code for the band gap and the permittivities, and pydefect 0.10.1 for the correction", "known_error": "Seventeen donors' levels were 0.19 eV from measured ones on average, but the six deeper than 0.1 eV were 0.4 off and the worst 1.7."}, "notes": ["Only the nearest neighbours are listed, so longer bonds may be left out."], "caution": "Some of these results are doubtful; see the notes after them.", "values": {"host_band_gap_eV": 0.69, "stable_charges": [1, 0], "further_charges_may_be_stable": true, "transition_levels": [{"charges": "+1/0", "above_valence_band_eV": null, "below_conduction_band_eV": null}]}, "structure": {"cell": {"a": 5.483, "b": 4.38, "c": 7.398}, "sites": [["Mg", "4c", 0.043, 0.25, 0.1386], ["B", "4c", 0.0521, 0.25, 0.6478], ["B", "4c", 0.2214, 0.25, 0.8477], ["B", "8d", 0.1328, 0.0581, 0.4372]], "relaxed_in": "r²SCAN", "starting_structure": "a measured one from the Crystallography Open Database"}, "ground_state": {"method": "r²SCAN", "program": "our DFT code", "energy_above_hull_meV_per_atom": 0, "magnetic_order": "none"}, "notes_on_the_results": {"notes": ["Charges from +1 to −1 were calculated, in a supercell of 120 atoms whose images lie 10.2 Å apart. There, at one k-point, VASP relaxed ten defect structures with PBEsol, and then, with r²SCAN, the best at each charge that the defect held. A relaxation stops, often at its first step in the second functional, once it is predicted to gain under 4 meV more in the first or 8 meV in the second, and that gain is counted. One that runs out of steps may have up to 50 meV left. The size correction (after Kumagai and Oba) uses a static permittivity of 11 to 37 by axis. Of three sites it is on the one that is lowest at a charge of +1, by 0.54 and 1.14 eV in PBEsol. Its other charges were started only there, and on another site its levels may differ.", "VASP then ran DD-RSH-CAM on one of the defect's structures and on the perfect cell, with the atoms held. Those are the states that were stable in r²SCAN or might become so, and the hybrid hasn't tested any other charge. The valence-band top is the perfect cell's highest level, moved by r²SCAN's step from its k-point to the true top, and the gap of 0.7 eV is DD-RSH-CAM's by our DFT code. DD-RSH-CAM's share of exact exchange falls from 100% at short range to 10% at long range, which is the inverse of the crystal's electronic permittivity, and is half way between at 0.3 Å.", "As the Fermi level rises through the gap, the defect's charge goes from +1 to 0. (+1/0) isn't settled: at a charge of 0, its electron might trap itself in so polar a crystal, and no distortion that would trap it was calculated. It isn't known whether the defect can turn negative.", "Counting from the valence-band top, the study from r²SCAN's energies, in HSE06's gap of 0.7 eV, has (+1/0) not settled.", "At a charge of +1, it has 4 B at 1.62 to 1.75 Å, where B had 4 B at 1.70 to 1.81 Å.", "The remaining notes are on the crystal's structure and ground state.", "In r²SCAN, a gap as narrow as this crystal's is often half the real one, or less."]}, "run_times": {"this_property": ["Our DFT code, r²SCAN DFPT permittivity and Born charges with their ground state (20 atoms, 120 k-points, 1,568-point k-mesh for the field's response in a reduced basis): 89 s on 16 vCPUs (AMD EPYC).", "Our DFT code, RPA@r²SCAN dielectric matrix at one q-point with its ground state (20 atoms, 4 k-points, 741 empty bands, 150 eV screening cutoff): 18 s on 16 vCPUs (AMD EPYC).", "Our DFT code, DD-RSH-CAM single point (20 atoms, 108 k-points): 30 s on 16 vCPUs (AMD EPYC).", "Our DFT code, DD-RSH-CAM's screened stand-in single point with band energies (20 atoms, 108 k-points, bands at 3 k-points): 59 s on 16 vCPUs (AMD EPYC).", "Our DFT code, r²SCAN single point (20 atoms, 48 k-points): 4 s on 4 vCPUs (AMD EPYC).", "Our DFT code, HSE06 single point with band energies (20 atoms, 108 k-points, bands at 3 k-points): 43 s on 16 vCPUs (AMD EPYC).", "Our DFT code, r²SCAN single point with band energies (20 atoms, 96 k-points, bands at 4 k-points): 9 s on 4 vCPUs (Intel Xeon).", "Our DFT code, r²SCAN DFPT Γ-point phonons, permittivity and Born charges with their ground state (20 atoms, 120 k-points, 1,568-point k-mesh for the field's response in a reduced basis): 3.5 min on 16 vCPUs (AMD EPYC).", "pydefect, finite-size charge corrections, 10 runs: 1 to 2 s each on 4 vCPUs (AMD EPYC), summing to 18 s.", "Its runs, timed or not, include those on the perfect crystal, and the semilocal search for the defect's structures."]}}